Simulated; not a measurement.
{"formula": "YMnSe3", "space_group": "Pnma", "property": "electric field gradients and quadrupole couplings", "method": {"name": "r²SCAN", "program": "dft", "known_error": "In our tests on 74 crystals, none a known magnet or with a U, 83 quadrupole couplings lay typically 10% from the measured ones, but small ones can be far off, and in four salts with nearly degenerate d orbitals Fe's Mössbauer splittings were mostly 1.6 to 3 times too large."}, "notes": ["The gradients are for atoms at rest. Vzz is the tensor's principal value of largest size. A coupling is the size of eQVzz/h, for the isotope's tabulated quadrupole moment Q (Stone, IAEA, INDC(NDS)-0833, 2021). A site's number counts its element's sites in the structure's order.", "The gradients are those of the magnetic state, whose order, uneven filling of the orbitals or slight distortion can give a site a gradient or an asymmetry that the structure's symmetry forbids. Where it makes a site's atoms differ, the largest is given. An NQR line leaves out the hyperfine field of that order, which would split it.", "The remaining notes are on the crystal's structure and ground state.", "Without a U, r²SCAN can turn an insulating sulfide or selenide with moments into a metal, as r²SCAN did GaV₄S₈ in our tests, though most such metals had no gap in HSE06 either.", "r²SCAN can give a metal moments that are too large, or that the real one lacks, and can choose the wrong order."], "caution": "Some of these results are doubtful; see the notes after them.", "values": {"sites": {"Y": {"Vzz_1e21_V_per_m2": -2.08, "asymmetry": 0.71}, "Mn": {"Vzz_1e21_V_per_m2": 1.46, "asymmetry": 0.63, "Vzz_axis": "at 77° to its shortest bond (to Se)", "isotope": "55Mn", "quadrupole_coupling_size_MHz": 11.7, "highest_NQR_line_MHz": 3.28}, "Se1": {"Vzz_1e21_V_per_m2": -7.78, "asymmetry": 0.57}, "Se2": {"Vzz_1e21_V_per_m2": -6.17, "asymmetry": 0.53}, "Se3": {"Vzz_1e21_V_per_m2": -2.34, "asymmetry": 0.43}}}, "structure": {"cell": {"a": 8.08, "b": 3.953, "c": 13.476}, "sites": [["Y", "4c", 0.0971, 0.25, 0.1709], ["Mn", "4c", 0.3415, 0.25, 0.949], ["Se", "4c", 0.1904, 0.25, 0.7857], ["Se", "4c", 0.3499, 0.25, 0.5092], ["Se", "4c", 0.4823, 0.25, 0.117]], "relaxed_in": "r²SCAN", "starting_structure": "a guess, made by putting other elements into a known structure and scaling its cell"}, "ground_state": {"method": "r²SCAN", "program": "dft", "energy_above_hull_meV_per_atom": 91, "magnetic_order": "ferromagnetic"}, "notes_on_the_results": {"notes": ["By Löwdin's projections, Mn's d orbitals hold 5.39 electrons, and dxy + dx²−y² − (dxz + dyz)/2 − dz² is +0.02, with z along the axis of Vzz. These counts move charge from anions to cations, so they compare only between sites with like neighbours, and to about 0.03 electron. A positive imbalance makes Vzz more positive, but uneven p orbitals, which aren't counted, often outweigh it.", "At Y, Se1, Se2 and Se3, a coarser mesh of k-points may change the gradient by up to a quarter, or by 0.04 × 10²¹ V/m² where it is small."]}, "run_times": {"this_property": ["r²SCAN single point with electric field gradients, 2 runs (20 atoms, spin-polarised): 82 s (210 k-points) and 2.5 min (432 k-points) on 16 vCPUs (AMD EPYC).", "r²SCAN single point (20 atoms, 210 k-points, spin-polarised): 90 s on 16 vCPUs (AMD EPYC).", "Together these used 86 vCPU-minutes."]}}